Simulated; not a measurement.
{"title": "Bi(CH₃)₃(g) → Bi(CH₃)₂* + CH₃*, at two bonded surface atoms (bare In and bare As) on InAs(110)", "sort": "dissociative adsorption", "process": "epitaxy on InAs from the vapour, or its doping, pretreatment or contamination", "equation": "Bi(CH₃)₃(g) → Bi(CH₃)₂* + CH₃*", "surface": "InAs(110): unreconstructed, and the face of cleavage rather than the usual one of growth. It is clean. The site is two bonded surface atoms (In and As), which are bare. In the equation, * marks a group on the surface.", "molecules": ["trimethylbismuth"], "series": [{"series": "dissociative adsorption, as the reaction changes (crystal: InAs; face: (110); cover of the other sites: none; at two bonded surface atoms (bare In and bare As))", "what_changes": "the reaction", "here": "Bi(CH₃)₃(g) → Bi(CH₃)₂* + CH₃*"}, {"series": "dissociative adsorption, as the crystal changes (reaction: Bi(CH₃)₃(g) → Bi(CH₃)₂* + CH₃*; face: (110); cover of the other sites: none; site: two bonded surface atoms)", "what_changes": "the crystal", "here": "InAs, at two bonded surface atoms (bare In and bare As)"}], "method": {"slab": "The slab has 5 atomic layers, and was built at the bulk's r²SCAN+rVV10 lattice constants. Its lowest layer is held, as is the underside's ending of H. The top's reconstruction and cover were chosen, and weren't tested against others. For this record DFT relaxed all but the 24 held atoms of the slab's 72 (In₃₀As₃₀H₁₂), in a periodic cell of 12.90 by 12.17 Å at 90° (1.57 nm²) that is 30 Å high.", "dft": "Plane-wave PAW DFT in our DFT code, with a cutoff of 510 eV (around which the plane waves fade out), a 2×2 mesh of k-points shifted from Γ by 0.5 and 0.5 of a step, Gaussian smearing of 0.02 eV and a dipole correction. Each gas is one molecule in a box, at the same cutoff. Structures were converged on r²SCAN+rVV10's own forces, to 0.03 eV/Å unless a doubt says otherwise, by our optimiser, in which a learned potential only chooses the next point. Each energy is then a single point with a search for lower electronic states, magnetic ones included. The values in HSE06-D3(BJ), rev-vdW-DF2 and RPBE are such single points on r²SCAN+rVV10's structures, and not those methods' own minima or saddles. RPBE has no dispersion term, so can put a state that dispersion binds, as it does a large adsorbed molecule, far too high.", "search": "Paths were searched with the potential PET-MAD (PET-MAD-S 1.6, learned from r²SCAN without spin), with D3(BJ) added. From 2 choices of reacting atoms it relaxed 106 poses with the bonds half made, tried to climb from 18 of them to saddles, and drove the bonds from 10 other starts, and found 10 paths, repeats included. The choices were of these sorts: Bi(CH₃)₂ goes to the In atom and CH₃ to the As atom; Bi(CH₃)₂ goes to the As atom and CH₃ to the In atom. 3 of the lowest paths were then tried in DFT. The record gives one that runs downhill from the gas if there is one, and otherwise the lowest, preferring those without side reactions. Each saddle has a negative curvature in DFT, and was followed down on both sides. A lower path, or another reaction altogether, may exist. Any barrier between the gas and the path's start wasn't searched for in DFT.", "zero_point_terms": "They are harmonic, from the vibrations of 19 atoms at and around the reacting bonds, with all the others held. Each is for r²SCAN+rVV10's own states, and needn't suit a method whose value is between others.", "warnings": "The optimiser's points go through the program's interface for dynamics, which can warn of a trajectory's energy whenever the search jumps to an unrelated structure. A real change of electronic state at a given structure shows against its single point, and is then listed as a doubt."}, "known_errors": ["This sort of step missed our check against measurements. Against 3 measured activation energies of hydrides' and HCl's sticking on Si(001) and Ge(001), with zero-point terms added and the lowest of our mechanisms for each, r²SCAN+rVV10 was off by 0.33 eV on average (98% of their mean size), and too low in each. On the same structures the error was 0.26 eV (77%) in HSE06-D3(BJ), 0.21 eV (62%) in rev-vdW-DF2, 0.19 eV (57%) in RPBE. An apparent activation energy of sticking is only a rough measure of the saddle's energy from the gas.", "In 94 random steps of this kind, a second search with two to four times the tries found a path more than 0.1 eV lower, or one with no barrier, in 6, where barriers averaged 1.0 eV. Six slower ones hadn't ended, and neither search can find a mechanism that wasn't among its routes.", "On our structures, mostly of non-metals, VASP's single points repeated 133 of r²SCAN+rVV10's barriers to 0.008 eV on average (1% of their mean size), and 159 reaction energies to 0.012 eV (1%). A finer k-mesh moved such values by under 0.01 eV on average (under 1%), and by 0.17 eV at most.", "Energies are electronic ones, extrapolated to no smearing, with no zero-point, thermal or entropy terms and no spin–orbit coupling. They hold for this slab and coverage, and the slab's size wasn't varied for this case."], "doubts": ["Some of these results are doubtful; see the notes after them."], "reacting_bonds": {"site_and_mechanism": "Bi(CH₃)₂ goes to the As atom and CH₃ to the In atom", "bonds_to_form": ["Bi73–As4", "C74–In8"], "bonds_to_break": ["Bi73–C74"]}, "outcome": "One saddle was found on the path.", "values": [{"quantity": "barrier", "definition": "The energy of the saddle less that of the adsorbed complex. The path itself starts 0.40 eV above the latter, and no barrier between those two was calculated.", "eV": {"r²SCAN+rVV10": 1.38, "HSE06-D3(BJ)": 1.48, "rev-vdW-DF2": 1.33, "RPBE": 1.32}, "agreement": "The slab's 3 methods with dispersion span 0.15 eV, or 11% of r²SCAN+rVV10's value.", "zero_point_term_to_add_eV": {"r²SCAN+rVV10": -0.04}}, {"quantity": "saddle's energy from the gas", "definition": "The energy of the saddle less that of the reactants apart. It's negative where the saddle lies below the gas's level.", "eV": {"r²SCAN+rVV10": 0.54, "HSE06-D3(BJ)": 0.38, "rev-vdW-DF2": 0.65, "RPBE": 1.37}, "agreement": "The slab's 3 methods with dispersion agree on the sign, and span 0.27 eV, or 50% of r²SCAN+rVV10's value. RPBE, without dispersion, has the same sign as r²SCAN+rVV10.", "zero_point_term_to_add_eV": {"r²SCAN+rVV10": 0.0}}, {"quantity": "reverse barrier", "definition": "The energy of the saddle less that of the path's end.", "eV": {"r²SCAN+rVV10": 1.75, "HSE06-D3(BJ)": 1.93, "rev-vdW-DF2": 1.67, "RPBE": 1.49}, "agreement": "The slab's 3 methods with dispersion span 0.26 eV, or 15% of r²SCAN+rVV10's value.", "zero_point_term_to_add_eV": {"r²SCAN+rVV10": -0.02}}, {"quantity": "largest rise", "definition": "Each method's own largest rise from one state to a later one, between the reactants and the products, among the states that it calculated. In r²SCAN+rVV10 it's from the adsorbed complex to the saddle.", "eV": {"r²SCAN+rVV10": 1.38, "HSE06-D3(BJ)": 1.48, "rev-vdW-DF2": 1.33, "RPBE": 1.37}, "agreement": "The slab's 3 methods with dispersion span 0.15 eV, or 11% of r²SCAN+rVV10's value.", "zero_point_term_to_add_eV": {"r²SCAN+rVV10": -0.04}}, {"quantity": "adsorption energy", "definition": "The energy of the adsorbed complex less that of the reactants apart. It's negative where the gas binds, before it reacts. Only places near the reacting sites were searched.", "eV": {"r²SCAN+rVV10": -0.84, "HSE06-D3(BJ)": -1.1, "rev-vdW-DF2": -0.68, "RPBE": 0.05}, "agreement": "The slab's 3 methods with dispersion agree on the sign, and span 0.42 eV, or 50% of r²SCAN+rVV10's value. RPBE, without dispersion, has the opposite sign to r²SCAN+rVV10.", "zero_point_term_to_add_eV": {"r²SCAN+rVV10": 0.04}}, {"quantity": "reaction energy", "definition": "The energy of the path's end less that of the reactants apart. It's negative where the step releases energy. The product is the minimum in which this path ends, and may not be the lowest.", "eV": {"r²SCAN+rVV10": -1.22, "HSE06-D3(BJ)": -1.55, "rev-vdW-DF2": -1.02, "RPBE": -0.12}, "agreement": "The slab's 3 methods with dispersion agree on the sign, and span 0.53 eV, or 43% of r²SCAN+rVV10's value. RPBE, without dispersion, has the same sign as r²SCAN+rVV10.", "zero_point_term_to_add_eV": {"r²SCAN+rVV10": 0.01}}, {"quantity": "reaction energy to the lowest product found", "definition": "The same equation's energy, to the lowest product of a separate search over sites and conformers, which a learned potential proposed and DFT relaxed. No path to that product was calculated. This case's series take this value. Its route or site, before it relaxed: Bi(CH₃)₂ goes to the As atom and CH₃ to the In atom. In it As4 is bonded to In7, In16, Bi73 and In8; In8 is bonded to C74, As5, As20 and As4; Bi73 is bonded to C82, C78 and As4; C74 is bonded to H77, H76, H75 and In8.", "eV": {"r²SCAN+rVV10": -1.28, "HSE06-D3(BJ)": -1.61, "rev-vdW-DF2": -1.08, "RPBE": -0.2}, "agreement": "The slab's 3 methods with dispersion agree on the sign, and span 0.53 eV, or 41% of r²SCAN+rVV10's value. RPBE, without dispersion, has the same sign as r²SCAN+rVV10."}], "rate_constants": {"about": "log₁₀ of rates in s⁻¹ over one saddle at one site, by harmonic transition-state theory. Each takes its method's energies, and r²SCAN+rVV10's quantum vibrations of the atoms that the zero-point terms cover, with those under 50 cm⁻¹ raised to that. The spread is that of the methods with dispersion. It isn't the whole error, since tunnelling, other paths, anharmonic motion and the other atoms' entropy are left out. None is given where a barrier is too low for the theory, or from a molecule that the method binds by under 3kT. They haven't been checked against measurements, and aren't rates of growth or etching.", "tables": [{"of": "From the gas over the saddle. It's for a free site and an ideal gas at 1 Torr, and holds while adsorbed molecules mostly desorb again. None is given where they would mostly fill the site.", "rates": [{"celsius": 400, "log10_per_second": {"r²SCAN+rVV10": -4.2, "HSE06-D3(BJ)": -3.0, "rev-vdW-DF2": -5.0, "RPBE": -10.4}, "spread_in_decades": 2.0}, {"celsius": 550, "log10_per_second": {"r²SCAN+rVV10": -3.3, "HSE06-D3(BJ)": -2.3, "rev-vdW-DF2": -4.0, "RPBE": -8.4}, "spread_in_decades": 1.7}, {"celsius": 700, "log10_per_second": {"r²SCAN+rVV10": -2.6, "HSE06-D3(BJ)": -1.8, "rev-vdW-DF2": -3.2, "RPBE": -7.0}, "spread_in_decades": 1.4}]}, {"of": "From the adsorbed complex over the saddle. The molecule can desorb instead, so this doesn't rank gases by how readily they react.", "rates": [{"celsius": 400, "log10_per_second": {"r²SCAN+rVV10": 2.2, "HSE06-D3(BJ)": 1.4, "rev-vdW-DF2": 2.6, "RPBE": null}, "spread_in_decades": 1.2}, {"celsius": 550, "log10_per_second": {"r²SCAN+rVV10": 4.0, "HSE06-D3(BJ)": 3.4, "rev-vdW-DF2": 4.3, "RPBE": null}, "spread_in_decades": 0.9}, {"celsius": 700, "log10_per_second": {"r²SCAN+rVV10": 5.3, "HSE06-D3(BJ)": 4.8, "rev-vdW-DF2": 5.6, "RPBE": null}, "spread_in_decades": 0.8}]}, {"of": "Backwards from the path's end over the saddle.", "rates": [{"celsius": 400, "log10_per_second": {"r²SCAN+rVV10": -1.1, "HSE06-D3(BJ)": -2.4, "rev-vdW-DF2": -0.5, "RPBE": 0.9}, "spread_in_decades": 1.9}, {"celsius": 550, "log10_per_second": {"r²SCAN+rVV10": 1.3, "HSE06-D3(BJ)": 0.2, "rev-vdW-DF2": 1.8, "RPBE": 2.9}, "spread_in_decades": 1.6}, {"celsius": 700, "log10_per_second": {"r²SCAN+rVV10": 2.9, "HSE06-D3(BJ)": 2.0, "rev-vdW-DF2": 3.4, "RPBE": 4.3}, "spread_in_decades": 1.4}]}]}, "states": {"about": "All of these are r²SCAN+rVV10's, unless a key names another method. An atom's number is its place in the cell, and a bonded neighbour is any atom within about 1.3 times the sum of the covalent radii, which at a saddle can be a mere contact. Energies count from the surface before the step, with any arriving gas far away. An imaginary wavenumber is from DFT's curvature along a direction that the optimiser's model gave, so its size is a lower limit. A slab's gap and edges are those of the whole thin slab at its k-points, surface states and underside included, so they aren't the material's own. Those points omit Γ, so they can overstate even the slab's gap, and serve only to compare states. Where a molecule has no bound empty level, its LUMO is a state of its box. The dipole is the whole cell's, and is positive where its positive end is on top.", "in_order": [{"state": "the surface before the step", "is": "a minimum", "bonded_neighbours_Å": {"As4": "In7 2.61, In8 2.61, In16 2.65", "In8": "As20 2.60, As5 2.61, As4 2.61"}, "bader_charges_e": {"As4": -0.68, "In8": 0.74}, "gap_eV": {"r²SCAN+rVV10": 1.79, "HSE06-D3(BJ)": 2.13}, "band_edges_from_the_vacuum_eV": {"r²SCAN+rVV10": {"highest_filled": -5.36, "lowest_empty": -3.57}, "HSE06-D3(BJ)": {"highest_filled": -5.51, "lowest_empty": -3.38}}, "dipole_e_Å": 0.12}, {"state": "the arriving gas", "is": "a molecule of BiC₃H₉", "lengths_Å": {"Bi73–C74": 2.26}, "bonded_neighbours_Å": {"Bi73": "C82 2.26, C78 2.26, C74 2.26", "C74": "H76 1.09, H77 1.09, H75 1.09, Bi73 2.26"}, "bader_charges_e": {"Bi73": 0.96, "C74": -0.31}, "homo_lumo_gap_eV": {"r²SCAN+rVV10": 5.47, "HSE06-D3(BJ)": 5.72}}, {"state": "the adsorbed complex", "is": "a minimum off the path, the lowest that was found with the gas whole, which may lie at another site", "energy_eV": -0.84, "lengths_Å": {"Bi73–C74": 2.26, "Bi73–In7": 3.11, "Bi73–As10": 3.91}, "bonded_neighbours_Å": {"In7": "As19 2.61, As6 2.63, As4 2.64, Bi73 3.11", "As10": "In1 2.61, In2 2.61, In22 2.66", "Bi73": "C82 2.25, C78 2.25, C74 2.26, In7 3.11", "C74": "H76 1.09, H77 1.09, H75 1.09, Bi73 2.26"}, "bader_charges_e": {"In7": 0.72, "As10": -0.73, "Bi73": 0.94, "C74": -0.32, "sum over the atoms from the gas": 0.12}, "gap_eV": {"r²SCAN+rVV10": 1.82, "HSE06-D3(BJ)": 2.16}, "dipole_e_Å": 0.49, "other_bonds_since_the_reactants": "In7–Bi73 formed"}, {"state": "the path's start", "is": "a minimum", "energy_eV": -0.44, "lengths_Å": {"Bi73–As4": 3.87, "C74–In8": 3.12, "Bi73–C74": 2.28}}, {"state": "the saddle", "is": "a saddle", "energy_eV": 0.54, "lengths_Å": {"Bi73–As4": 3.16, "C74–In8": 2.29, "Bi73–C74": 3.02}, "angles_deg": {"C74–Bi73–As4": 74, "Bi73–C74–In8": 76}, "imaginary_wavenumber_per_cm": 142, "bonded_neighbours_Å": {"As4": "In7 2.60, In16 2.62, In8 2.66, Bi73 3.16", "In8": "C74 2.29, As20 2.62, As5 2.65, As4 2.66", "Bi73": "C82 2.26, C78 2.27, As4 3.16", "C74": "H75 1.09, H77 1.09, H76 1.10, In8 2.29"}, "bader_charges_e": {"As4": -0.83, "In8": 0.88, "Bi73": 1.1, "C74": -0.42, "sum over the atoms from the gas": 0.1}, "gap_eV": {"r²SCAN+rVV10": 1.02, "HSE06-D3(BJ)": 1.35}, "dipole_e_Å": 0.74}, {"state": "the path's end", "is": "a minimum", "energy_eV": -1.22, "lengths_Å": {"Bi73–As4": 2.73, "C74–In8": 2.17, "Bi73–C74": 5.08}, "bonded_neighbours_Å": {"As4": "In7 2.63, In16 2.65, In8 2.75, Bi73 2.73", "In8": "C74 2.17, As5 2.64, As20 2.65, As4 2.75", "Bi73": "C78 2.26, C82 2.27, As4 2.73", "C74": "H77 1.09, H75 1.09, H76 1.09, In8 2.17"}, "bader_charges_e": {"As4": -0.77, "In8": 0.95, "Bi73": 0.83, "C74": -0.37, "sum over the atoms from the gas": -0.11}, "gap_eV": {"r²SCAN+rVV10": 1.78, "HSE06-D3(BJ)": 2.12}, "dipole_e_Å": 0.41}]}, "structures": {"about": "Positions in Å of the reacting groups and the atoms that hold them, with the vacuum along +z. The slab is periodic in its plane, so two bonded atoms may be printed a cell apart. The minima and saddles are r²SCAN+rVV10's.", "the path's start": "As4 2.15 4.25 16.27; As5 6.45 4.25 16.28; In7 0.00 5.55 15.56; In8 4.31 5.56 15.58; In16 2.15 2.96 13.95; As20 4.30 7.51 13.85; Bi73 3.69 5.86 19.44; C74 4.36 7.52 18.01; H75 5.36 7.34 17.61; H76 3.63 7.66 17.21; H77 4.38 8.44 18.59; C78 4.35 7.08 21.23; H79 3.90 8.07 21.17; H80 4.04 6.58 22.15; H81 5.44 7.17 21.22; C82 1.59 6.72 19.51; H83 1.00 6.29 18.71; H84 1.14 6.47 20.47; H85 1.65 7.80 19.40", "the saddle": "As4 2.15 4.35 16.13; As5 6.47 4.27 16.26; In7 -0.06 5.59 15.55; In8 4.35 5.84 15.89; In16 2.17 2.92 13.93; As20 4.32 7.50 13.87; Bi73 3.85 4.27 18.79; C74 4.06 7.11 17.78; H75 5.03 7.39 18.19; H76 3.64 7.93 17.19; H77 3.35 6.94 18.59; C78 5.17 5.47 20.19; H79 4.68 6.38 20.52; H80 5.34 4.81 21.05; H81 6.12 5.69 19.71; C82 1.99 4.82 19.94; H83 1.14 4.28 19.54; H84 2.17 4.55 20.99; H85 1.81 5.89 19.87", "the path's end": "As4 2.26 4.50 15.90; As5 6.44 4.22 16.32; In7 -0.15 5.52 15.59; In8 4.52 6.03 16.14; In16 2.18 2.95 13.76; As20 4.32 7.46 13.92; Bi73 2.65 2.39 17.58; C74 4.18 7.22 17.93; H75 4.31 6.60 18.81; H76 4.89 8.05 17.95; H77 3.17 7.63 17.90; C78 3.03 3.67 19.41; H79 2.33 4.50 19.42; H80 2.90 3.04 20.30; H81 4.06 4.03 19.37; C82 0.48 1.99 18.12; H83 -0.11 1.90 17.21; H84 0.43 1.06 18.70; H85 0.09 2.82 18.71"}, "notes_on_the_results": {"doubts": ["The path's start lies 0.40 eV above the adsorbed complex. No path up to it was converged, so a higher saddle may lie there. Or a much easier way may start from that complex."]}, "run_times": ["relaxations with the learned potential PET-MAD and D3(BJ) (72 atoms): 22 s on 8 vCPUs (AMD EPYC).", "search for the step's paths with the learned potential PET-MAD and D3(BJ) (85 atoms): 1,817 s on 16 vCPUs (Intel Xeon).", "r²SCAN+rVV10 relaxation in our DFT code, with the learned potential PET-MAD choosing the steps, 7 runs (72 to 85 atoms): 67 to 317 s each on 16 vCPUs (AMD EPYC, Intel Xeon).", "r²SCAN+rVV10 single point in our DFT code, with a search for lower electronic states, 10 runs (72 to 85 atoms): 165 to 634 s each on 16 vCPUs (AMD EPYC, AMD EPYC 9755, Intel Xeon, Intel Xeon 6975P-C).", "r²SCAN+rVV10 relaxation of a molecule in our DFT code, with the learned potential PET-MAD choosing the steps (13 atoms): 34 s on 8 vCPUs (AMD EPYC).", "r²SCAN+rVV10 single point of a molecule in our DFT code, with a search for lower electronic states (13 atoms): 39 s on 8 vCPUs (AMD EPYC).", "r²SCAN+rVV10 search for saddles and their ends in our DFT code, with the learned potential PET-MAD choosing the steps (85 atoms): 7,984 s on 16 vCPUs (Intel Xeon).", "search for the lowest product with the learned potential PET-MAD and D3(BJ) (85 atoms): 260 s on 16 vCPUs (AMD EPYC).", "rev-vdW-DF2 single point in our DFT code, with a search for lower electronic states, 2 runs (72 to 85 atoms): 99 to 242 s each on 16 vCPUs (AMD EPYC, AMD EPYC 9755).", "RPBE single point in our DFT code, with a search for lower electronic states, 2 runs (72 to 85 atoms): 105 to 258 s each on 16 vCPUs (AMD EPYC, Intel Xeon).", "HSE06-D3(BJ) single point in our DFT code, with a search for lower electronic states, 2 runs (72 to 85 atoms): 28 to 31 s each on one H100.", "ωB97M-V single point in our DFT code, with a search for lower electronic states (85 atoms): 101 s on one H100.", "rev-vdW-DF2 single point of a molecule in our DFT code, with a search for lower electronic states (13 atoms): 27 s on 8 vCPUs (Intel Xeon).", "RPBE single point of a molecule in our DFT code, with a search for lower electronic states (13 atoms): 18 s on 8 vCPUs (Intel Xeon).", "HSE06-D3(BJ) single point of a molecule in our DFT code, with a search for lower electronic states (13 atoms): 29 s on 8 vCPUs (AMD EPYC 9755).", "rev-vdW-DF2 single points on 3 structures in our DFT code, with a search for lower electronic states (85 atoms): 649 s on 16 vCPUs (Intel Xeon 6975P-C).", "RPBE single points on 3 structures in our DFT code, with a search for lower electronic states (85 atoms): 811 s on 16 vCPUs (Intel Xeon).", "HSE06-D3(BJ) single points on 3 structures in our DFT code, with a search for lower electronic states (85 atoms): 127 s on one H100.", "r²SCAN+rVV10 force constants by finite differences in our DFT code, 4 runs (72 to 85 atoms): 1,332 to 4,686 s each on 16 vCPUs (AMD EPYC, AMD EPYC 9755, Intel Xeon).", "r²SCAN+rVV10 force constants by finite differences in our DFT code (13 atoms): 532 s on 8 vCPUs (Intel Xeon)."]}